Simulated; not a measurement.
{"formula": "Rb2TlSbO4", "space_group": "I-4", "property": "relaxed structure and formation energy", "method": {"name": "r²SCAN", "program": "our DFT code", "known_error": "On oxides and halides in our tests, it missed measured formation enthalpies by 0.07 eV per atom and volumes by 1% on average. Its competing phases and elements may have used any of our builds. Put on one zero, their energies agreed within 0.13 meV per atom in nine of ten, but about one magnetic run in fifty ended in another state."}, "notes": ["A learned potential took the relaxation's first steps, and DFT finished it. No distortion of lower symmetry was looked for, except any that an order of spins or orbitals brings, so the crystal may be unstable against one.", "The values with spin–orbit coupling rest on a further run, with no atom moved. All the others leave it out. In our tests on six compounds, our DFT code and VASP differed by 0.01 eV per atom on average in the coupling's effect on the formation energy.", "The hull is built from a list of measured and predicted phases of these elements, in the same method. Most of those were relaxed by a learned potential and then loosely by DFT, which in a few left the potential's cell as it was.", "Without spin–orbit coupling, which lowers free atoms of Tl, Pb, Bi and Po, the cohesive energy is too high.", "A label such as Rb1 counts that element's sites, in the structure's order.", "The formation energy is relative to bcc Rb, hcp Tl, rhombohedral Sb and O₂ molecules.", "Our list of phases has no other structure of this formula, so none was compared.", "The gap in r²SCAN is typically 20 to 30% too narrow, by our tests.", "With spin–orbit coupling a gap in r²SCAN is usually too narrow, so it needn't be nearer the real one than the gap without."], "structure": {"cell": {"a": 6.805, "c": 7.738}, "sites": [["Rb", "2a", 0, 0, 0], ["Rb", "2c", 0, 0.5, 0.25], ["Tl", "2b", 0, 0, 0.5], ["Sb", "2d", 0, 0.5, 0.75], ["O", "8g", 0.1545, 0.3312, 0.6113]], "relaxed_in": "r²SCAN", "before_relaxation": {"source": "a calculated one from the Alexandria database", "space_group": "I-4", "cell": {"a": 6.859, "c": 8.029}, "sites": [["Rb", "2a", 0, 0, 0], ["Rb", "2c", 0, 0.5, 0.25], ["Tl", "2b", 0, 0, 0.5], ["Sb", "2d", 0, 0.5, 0.75], ["O", "8g", 0.155, 0.3295, 0.614]]}}, "values": {"formation_energy_eV_per_atom": -1.442, "energy_above_hull_meV_per_atom": 79, "cohesive_energy_eV_per_atom": 3.63, "band_gap_eV": 3.02, "gap_is_direct": false, "least_direct_gap_eV": 3.18, "density_g_per_cm3": 5.2, "volume_Å3_per_atom": 22.39, "magnetic_order": "none", "formation_energy_with_spin_orbit_eV_per_atom": -1.418, "band_gap_with_spin_orbit_eV": 2.89, "least_direct_gap_with_spin_orbit_eV": 3.05, "dimensions_of_bonding": 3, "is_polar": false, "nearest_neighbours_Å": {"Sb–O": 1.89, "Tl–O": 2.63, "Rb–O": 2.75}, "neighbours": {"Rb1": "4 O at 2.75 Å [RbO₄, with angles of 96 and 144°]", "Rb2": "8 O (4 at 3.20 and 4 at 3.43 Å) [distorted RbO₈ triangular dodecahedron]", "Tl": "4 O at 2.63 Å [TlO₄, with angles of 96 and 142°]", "Sb": "4 O at 1.89 Å [SbO₄ tetrahedron]", "O": "1 Sb at 1.89 Å, 1 Tl at 2.63 Å and 3 Rb (1 at 2.75, 1 at 3.20 and 1 at 3.43 Å)"}, "shortest_distances_of_other_pairs_Å": {"Rb–Tl": 3.87, "Rb–Sb": 3.87, "Rb–Rb": 3.91, "Tl–Sb": 3.91}, "lowest_mixture_of_other_formulas": [{"formula": "Rb3SbO4", "space_group": "Pnma", "share_of_atoms": 0.6, "formation_energy_eV_per_atom": -1.695, "structure_is_from": "Alexandria"}, {"formula": "Tl5SbO5", "space_group": "Cmc2_1", "share_of_atoms": 0.275, "formation_energy_eV_per_atom": -1.041, "structure_is_from": "the Materials Project"}, {"formula": "RbSbO3", "space_group": "R-3", "share_of_atoms": 0.125, "formation_energy_eV_per_atom": -1.742, "structure_is_by_analogy": true}], "energy_above_that_mixture_meV_per_atom": 79}, "notes_on_the_results": {"notes": ["Through its 4 O, Tl shares corners with 4 Sb. Through its 4 O, Sb shares corners with 4 Tl. That count leaves out Rb.", "No moments survive from a start with parallel spins.", "The band gap is indirect, from the zone-boundary point k = (0, 0, 1) to a point near k = (0, 0, 0.54). The least direct gap lies at a point near k = (0.01, 0.01, 0.64). Here k is in the reciprocal axes of the conventional cell."]}, "run_times": {"relaxation_and_ground_state": ["The learned potential PET-MAD, first guess at the structure, which DFT may not use (8 atoms): 23 s on 4 vCPUs (Intel Xeon).", "Our DFT code, r²SCAN single point, 3 runs (8 atoms): from 10 s (32 k-points) to 14 s (4×4×4 k-mesh, spin-polarised) on 4 vCPUs (Intel Xeon), summing to 37 s.", "Our DFT code, r²SCAN relaxation (8 atoms, 4×4×4 k-mesh, 6 steps): 21 s on 4 vCPUs (Intel Xeon).", "Our DFT code, r²SCAN single point with band energies, 3 runs (8 atoms, 4×4×4 k-mesh): from 10 s (bands at 55 k-points) to 13 s (bands at 15 k-points) on 4 vCPUs, summing to 34 s.", "Our DFT code, r²SCAN+SOC single point with band energies (8 atoms, 32 k-points, bands at 10 k-points): 25 s on 4 vCPUs (Intel Xeon).", "Our DFT code, r²SCAN+SOC single point with band energies (8 atoms, 32 k-points, with a search for the band edges over many further k-points): 23 s on 16 vCPUs (Intel Xeon).", "Together these used 15 vCPU-minutes."]}}